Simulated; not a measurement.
{"formula": "AgAu2Sn6", "space_group": "C2/m", "property": "electric field gradients and quadrupole couplings", "method": {"name": "r²SCAN", "program": "dft", "known_error": "These runs use's own PAW data, which differ from the ground state's."}, "notes": ["The gradients are for atoms at rest. Vzz is the tensor's principal value of largest size. A coupling is the size of eQVzz/h, for the isotope's tabulated quadrupole moment Q (Stone, IAEA, INDC(NDS)-0833, 2021). A site's number counts its element's sites in the structure's order.", "Spin–orbit coupling is left out, which can move the gradients at and beside Au and Sn. In our tests it moved some heavy elements' by next to nothing, and Bi's in Bi₂Se₃ by over half.", "The remaining notes are on the crystal's structure and ground state.", "r²SCAN puts grey tin, the reference for Sn, about 0.1 eV per atom too far below white tin, the metal (against the real difference in Mehl et al., arXiv:2010.07168). So a metal's formation energy can be about 0.1 eV too high for each Sn atom, as our fit to measured intermetallics also finds, with a wide scatter. That changes its energy above the hull only where elemental Sn is a competing phase."], "caution": "Some of these results are doubtful; see the notes after them.", "structure": {"cell": {"a": 14.13, "b": 4.973, "c": 9.225, "beta": 135.66}, "sites": [["Ag", "2a", 0, 0, 0], ["Au", "4i", 0.3486, 0, 0.7874], ["Sn", "4i", 0.1201, 0, 0.723], ["Sn", "4i", 0.2808, 0, 0.4069], ["Sn", "4i", 0.4295, 0, 0.1726]], "relaxed_in": "r²SCAN", "starting_structure": "a calculated one from the Alexandria database"}, "values": {"sites": {"Ag": {"Vzz_1e21_V_per_m2": 9.31, "asymmetry": 0.28}, "Au": {"Vzz_1e21_V_per_m2": 1.93, "asymmetry": 0.43, "Vzz_axis": "at 28° to its shortest bond (to Sn)", "isotope": "197Au", "quadrupole_coupling_size_MHz": 25.6, "highest_NQR_line_MHz": 13.2}, "Sn1": {"Vzz_1e21_V_per_m2": -4.82, "asymmetry": 0.96}, "Sn2": {"Vzz_1e21_V_per_m2": -10.9, "asymmetry": 0.45}, "Sn3": {"Vzz_1e21_V_per_m2": 6.09, "asymmetry": 0.5}}}, "ground_state": {"method": "r²SCAN", "program": "dft", "energy_above_hull_meV_per_atom": 84, "magnetic_order": "none"}, "notes_on_the_results": {"notes": ["At Au, a coarser mesh of k-points changes the gradient by 11%.", "By Löwdin's projections in the DFT code, Au's d orbitals hold 9.62 electrons, and dxy + dx²−y² − (dxz + dyz)/2 − dz² is 0.00, with z along the axis of Vzz. These counts move charge from anions to cations, so they compare only between sites with like neighbours, and to about 0.03 electron. A positive imbalance makes Vzz more positive, but uneven p orbitals, which aren't counted, often outweigh it.", "The gradient at Au is less sure than the known error says. Those of linear gold(I) were 11 to 38% too small, and those of square-planar gold(III) up to 1.9 mm/s off, most of all where the measured one is near zero.", "At Ag, Sn1, Sn2 and Sn3, a coarser mesh of k-points may change the gradient by up to a quarter, or by 0.04 × 10²¹ V/m² where it is small.", "Where the asymmetry is near 1, Vzz's sign and axis say little.", "The remaining notes are on the crystal's structure and ground state.", "The crystal's relaxation moved far from the starting structure."]}, "run_times": {"this_property": ["r²SCAN single point with electric field gradients (9 atoms, 1,944 k-points): 96 s on 16 vCPUs (Intel Xeon).", "r²SCAN single point with electric field gradients on a coarser k-mesh as a check (9 atoms, 900 k-points): 62 s on 4 vCPUs (Intel Xeon).", "r²SCAN single point (9 atoms, 400 k-points): 23 s on 16 vCPUs (Intel Xeon).", "Together these used 36 vCPU-minutes."]}}